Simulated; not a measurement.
{"formula": "Lu3(SeO3)4F", "space_group": "P6_3", "property": "elastic stiffness", "method": {"name": "r²SCAN, from the stresses under strains of about 1% with the atoms relaxed, at 0 K", "program": "dft", "known_error": "In our tests of r²SCAN on semiconductors and insulators without moments, the bulk modulus was typically 6% from the measured one (167 crystals), and the shear modulus 4%, mostly too high (57)."}, "notes": ["The constants are the independent ones, in Voigt's notation, with x along a and y in the plane of a and b.", "The first three moduli are a polycrystal's, as Hill's means of Reuss's and Voigt's bounds, and they give the sound speeds and the Debye temperature. The hydrostatic bulk modulus is a single crystal's, in the limit of zero pressure. The minimum conductivity is Cahill's estimate of what vibrations alone would carry in the same solid fully disordered, at high temperature, and isn't the crystal's.", "An elastically stable crystal can still have unstable vibrations.", "The remaining notes are on the crystal's structure and ground state.", "The gap in r²SCAN is typically 20 to 30% too narrow, by our tests."], "structure": {"cell": {"a": 9.918, "c": 7.051}, "sites": [["Lu", "6c", 0.0694, 0.5262, 0], ["Se", "2b", "1/3", "2/3", 0.5943], ["Se", "6c", 0.1374, 0.2999, 0.2798], ["O", "6c", 0.0812, 0.7231, 0.4442], ["O", "6c", 0.0915, 0.4466, 0.2949], ["O", "6c", 0.1236, 0.7646, 0.0712], ["O", "6c", 0.1585, 0.5428, 0.7015], ["F", "2b", "1/3", "2/3", 0.0308]], "relaxed_in": "r²SCAN", "starting_structure": "a measured one from the Crystallography Open Database"}, "values": {"bulk_modulus_GPa": 51.8, "shear_modulus_GPa": 28.3, "young_modulus_GPa": 71.8, "poisson_ratio": 0.27, "elastically_stable": true, "elastic_constants_GPa": {"C11": 84.5, "C12": 41.1, "C13": 25.1, "C33": 116, "C44": 29.9}, "density_g_per_cm3": 5.82, "hydrostatic_bulk_modulus_GPa": 51.7, "bulk_modulus_bounds_GPa": [51.7, 51.9], "shear_modulus_bounds_GPa": [27.4, 29.2], "universal_anisotropy_index": 0.33, "bulk_over_shear_modulus": 1.83, "young_moduli_along_x_y_z_GPa": [63.0, 63.0, 105], "linear_compressibilities_along_x_y_z_per_TPa": [6.82, 6.82, 5.69], "longitudinal_sound_speed_km_per_s": 3.92, "transverse_sound_speed_km_per_s": 2.21, "mean_sound_speed_km_per_s": 2.45, "debye_temperature_K": 296, "minimum_lattice_thermal_conductivity_W_per_m_K": 0.76}, "ground_state": {"method": "r²SCAN", "program": "dft", "energy_above_hull_meV_per_atom": 0, "magnetic_order": "none"}, "run_times": {"this_property": ["r²SCAN relaxation in a fixed cell for the elastic constants, 5 runs (40 atoms, 36 k-points): from 24 s (1 step) to 4.8 min (6 steps) on 16 vCPUs (Intel Xeon), summing to 9.7 min."]}}